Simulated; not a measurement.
{"formula": "Li4Mn(BO3)2", "space_group": "Pnnm", "property": "effective masses", "method": {"name": "r²SCAN+U without spin–orbit coupling or phonons, as the bare bands' conductivity masses, averaged over each edge's carriers at 300 K", "program": "The DFT code and BoltzTraP2 26.3.1"}, "notes": ["A carrier's mass is the harmonic mean over directions.", "The distance to the next band is the least at one k-point, among the states within 0.1 eV of the edge.", "The moments are held in their order, which a real crystal may have lost at 300 K. Another order, even of nearly the same energy, can halve or double a heavy mass.", "Values are capped at 50 mₑ. A heavier mass is only rough, and the interpolation's noise can make it far too light.", "These masses can depend strongly on the U, and with the same U two codes differed by a quarter in one of our tests. Real carriers in such a crystal may hop as small polarons, which are left out.", "Coordinates of k are in the reciprocal axes of the conventional cell.", "The remaining notes are on the crystal's structure and ground state.", "In our tests on oxides of divalent Mn or Ni, the gap in r²SCAN with a U was mostly too narrow, by up to 1.8 eV.", "r²SCAN+U can choose the wrong magnetic order, or give one to a crystal that really has none."], "caution": "Some of these results are doubtful; see the notes after them.", "values": {"electron_mass_mₑ": 0.62, "electron_masses_by_direction_mₑ": {"along c": 0.43, "along b": 0.77, "along a": 0.82}, "electron_density_of_states_mass_mₑ": 0.63, "effective_density_of_conduction_states_at_300_K_per_cm3": 1.3e+19, "conduction_bottom_at": "Γ", "distance_to_the_next_conduction_band_of_its_spin_eV": 0.49, "hole_mass_mₑ": 3.1, "hole_masses_by_direction_mₑ": {"along c": 1.0, "along a": "over 50", "along b": "over 50"}, "hole_density_of_states_mass_mₑ": 7.7, "effective_density_of_valence_states_at_300_K_per_cm3": 5.4e+20, "valence_top_at": "zone-boundary point k = (0, 0.5, 0)", "distance_to_the_next_valence_band_of_its_spin_eV": 0.53}, "structure": {"cell": {"a": 7.866, "b": 9.225, "c": 3.316}, "sites": [["Li", "4g", 0.1699, 0.4466, 0], ["Li", "4g", 0.4911, 0.7981, 0], ["Mn", "2a", 0, 0, 0], ["B", "4g", 0.2311, 0.703, 0], ["O", "4g", 0.0754, 0.6388, 0], ["O", "4g", 0.2493, 0.8518, 0], ["O", "4g", 0.377, 0.6151, 0]], "relaxed_in": "r²SCAN+U (U = 1.7 eV on Mn)", "starting_structure": "a calculated one from the Materials Project"}, "ground_state": {"method": "r²SCAN+U", "program": "dft", "energy_above_hull_meV_per_atom": 11, "magnetic_order": "antiferromagnetic"}, "notes_on_the_results": {"notes": ["The valence band comes within 0.02 eV of its top at Γ too.", "Holes, whose edge lies at the zone-boundary point k = (0, 0.5, 0): 1.03 mₑ along c, 400 along a and 1300 along b, with a harmonic mean of 3.07. Their band comes within 0.02 eV of that edge at Γ, where the gap counts as direct. Their density-of-states mass, with all bands and valleys, is 7.74 mₑ. At the edge's own wavevector, the next band of its spin lies 0.69 eV lower. Among the states within 0.1 eV of the edge, that vertical distance falls to about 0.53 eV."], "on_the_method": {"known_error": "We have no test on magnets or on bands as narrow as its holes', whose masses depend strongly on the functional and the U, and whose real carriers often hop as small polarons."}}, "run_times": {"this_property": ["r²SCAN+U single point with band energies, 6 runs (26 atoms, 162 k-points, spin-polarised): from 10 s (bands at 58 k-points) to 3.3 min (bands at 320 k-points) on 16 vCPUs, summing to 5.7 min.", "BoltzTraP2, band interpolation and Boltzmann transport (26 atoms, 6 bands, 512 irreducible k-points): 20 s on 4 vCPUs (Intel Xeon).", "Together these used 93 vCPU-minutes."]}}